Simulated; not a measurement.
{"formula": "Cu2InAlS4", "space_group": "I-42m", "property": "phonon spectrum", "method": {"name": "harmonic phonons by finite displacements in r²SCAN", "program": "The DFT code for the forces and phonopy 4.13 for the interpolation, with our own scripts for the force constants and sums", "known_error": "In our tests of r²SCAN on insulators without moments, the highest optical frequency at Γ, without any longitudinal shift, was typically 1.3% from the measured one (91 crystals) and the entropy at 298 K 1.2% (62), with nine in ten within about 6 and 4%, but one soft polar mode was 30% too low."}, "notes": ["The force constants are from frozen waves at 4 distinct wavevectors, on a superlattice that is at least 10 Å across.", "The LO–TO splitting is from Born charges and ε∞ found by perturbation theory with r²SCAN.", "The optical frequencies at Γ are without the shift of the longitudinal modes.", "The sums over the modes are given whether or not the crystal survives to each temperature, and leave out anharmonicity and thermal expansion.", "An instability between the calculated wavevectors could be missed, as could a weak one to a uniform strain.", "The Debye temperature is that of a Debye spectrum with the same mean frequency, and can lie far from the usual one, which rests on the sound waves.", "The dispersion's lines are in the reciprocal axes of the conventional cell, and run from Γ up to the wave that doubles the primitive cell. A point with * is interpolated, which is least sure for the lowest branches, and can make a real mode imaginary. At ζ = 0 the longitudinal modes have their shift for that direction.", "Wavevectors q are in the reciprocal axes of the conventional cell.", "The remaining notes are on the crystal's structure and ground state.", "r²SCAN puts Cu's and Ag's filled d levels too high, so such a compound's gap is typically 0.6 to 1.1 eV too narrow, and can close."], "values": {"has_imaginary_modes": false, "highest_frequency_cm-1": 469, "optical_frequencies_at_gamma_cm-1": [74, 74, 80, 104, 110, 110, 162, 193, 193, 256, 256, 277, 296, 308, 308, 313, 327, 344, 414, 414, 451], "highest_longitudinal_frequency_at_gamma_cm-1": 468, "frequencies_at_zone_boundary_cm-1": {"q = (1/2, 1/2, 0)": [58, 62, 63, 64, 64, 82, 93, 103, 137, 181, 195, 200, 241, 251, 283, 292, 303, 303, 316, 322, 357, 416, 420, 463], "q = (1/2, 0, 1/2)": [62, 70, 75, 75, 87, 98, 106, 108, 128, 175, 192, 198, 258, 268, 275, 278, 295, 299, 313, 330, 348, 426, 434, 445], "q = (0, 0, 1)": [65, 65, 67, 67, 68, 83, 104, 104, 115, 172, 207, 207, 251, 251, 270, 289, 302, 304, 304, 331, 353, 417, 417, 469]}, "dispersion_cm-1": {"(ζ, 0, 0)": {"ζ = 0": [0, 0, 0, 74, 76, 80, 104, 110, 110, 162, 193, 199, 256, 263, 277, 296, 308, 313, 317, 327, 344, 414, 445, 451], "ζ = 1/4*": [41, 49, 70, 77, 77, 85, 100, 110, 111, 167, 194, 194, 257, 267, 273, 289, 303, 305, 322, 328, 344, 418, 444, 446], "ζ = 1/2*": [60, 71, 74, 75, 88, 99, 102, 111, 126, 176, 190, 197, 258, 270, 271, 281, 296, 297, 314, 329, 349, 425, 439, 441], "ζ = 3/4*": [63, 71, 71, 78, 78, 89, 102, 107, 124, 173, 202, 204, 255, 257, 271, 291, 296, 301, 304, 331, 351, 420, 427, 458], "ζ = 1": [65, 65, 67, 67, 68, 83, 104, 104, 115, 172, 207, 207, 251, 251, 270, 289, 302, 304, 304, 331, 353, 417, 417, 469]}, "(ζ, ζ, 0)": {"ζ = 0": [0, 0, 0, 74, 76, 80, 104, 110, 110, 162, 193, 199, 256, 263, 277, 296, 308, 313, 317, 327, 344, 414, 445, 451], "ζ = 1/8*": [25, 35, 57, 73, 80, 81, 102, 107, 113, 165, 194, 195, 254, 266, 274, 293, 304, 309, 317, 332, 344, 415, 444, 449], "ζ = 1/4*": [44, 63, 70, 79, 80, 90, 97, 103, 122, 173, 189, 196, 251, 264, 277, 288, 296, 312, 314, 334, 346, 417, 436, 451], "ζ = 3/8*": [56, 65, 67, 71, 75, 86, 93, 101, 133, 179, 194, 195, 245, 254, 285, 287, 298, 307, 315, 328, 353, 419, 423, 459], "ζ = 1/2": [58, 62, 63, 64, 64, 82, 93, 103, 137, 181, 195, 200, 241, 251, 283, 292, 303, 303, 316, 322, 357, 416, 420, 463]}, "(0, 0, ζ)": {"ζ = 0": [0, 0, 0, 74, 74, 80, 104, 110, 110, 166, 193, 193, 256, 256, 277, 296, 308, 308, 313, 341, 344, 414, 414, 468], "ζ = 1/4*": [22, 22, 38, 74, 74, 78, 103, 109, 109, 166, 195, 195, 255, 255, 275, 297, 307, 307, 311, 334, 350, 414, 414, 468], "ζ = 1/2*": [41, 41, 69, 73, 73, 74, 103, 107, 107, 168, 200, 200, 254, 254, 273, 300, 304, 306, 306, 329, 353, 415, 415, 469], "ζ = 3/4*": [56, 56, 70, 71, 71, 82, 105, 105, 110, 170, 205, 205, 252, 252, 271, 294, 301, 304, 304, 330, 353, 416, 416, 469], "ζ = 1": [65, 65, 67, 67, 68, 83, 104, 104, 115, 172, 207, 207, 251, 251, 270, 289, 302, 304, 304, 331, 353, 417, 417, 469]}}, "density_of_states": {"bin_width_cm-1": 25, "percent_of_modes": [0, 1, 14, 12, 8, 3, 2, 9, 2, 1, 9, 9, 10, 5, 3, 0, 5, 4, 3]}, "mean_frequency_cm-1": 221, "mean_frequency_by_element_cm-1": {"Cu": 112, "In": 123, "Al": 324, "S": 274}, "debye_temperature_of_the_mean_frequency_K": 424, "widest_gap_cm-1": 54, "branch_groups": [{"branches": 9, "range_cm-1": [0, 137], "kinetic_energy_percent": {"Cu": 54, "In": 26, "S": 16}}, {"branches": 1, "range_cm-1": [162, 181], "kinetic_energy_percent": {"S": 43, "Cu": 31, "Al": 25}}, {"branches": 2, "range_cm-1": [189, 207], "kinetic_energy_percent": {"S": 47, "Al": 30, "Cu": 15}}, {"branches": 9, "range_cm-1": [241, 360], "kinetic_energy_percent": {"S": 88}}, {"branches": 3, "range_cm-1": [414, 469], "kinetic_energy_percent": {"Al": 57, "S": 42}}], "zero_point_energy_meV_per_atom": 41.1, "vibrational_free_energy_meV_per_atom": {"50 K": 41, "100 K": 37, "200 K": 20, "298 K": -6, "600 K": -127, "1000 K": -347}, "vibrational_entropy_J_per_K_mol_atoms": {"50 K": 3.6, "100 K": 10.1, "200 K": 21.4, "298 K": 29.8, "600 K": 46.2, "1000 K": 58.7}, "isochoric_heat_capacity_J_per_K_mol_atoms": {"50 K": 6.4, "100 K": 12.7, "200 K": 19.7, "298 K": 22.2, "600 K": 24.2, "1000 K": 24.7}, "isochoric_specific_heat_at_298_K_J_per_g_K": 0.448, "mean_on_site_force_constant_N_per_m": {"Cu": 59, "In": 155, "Al": 196, "S": 159}, "rms_displacement_along_one_axis_at_298_K_Å": {"Cu": 0.126, "In": 0.1, "Al": 0.09, "S": 0.094}, "rms_displacement_along_one_axis_at_0_K_Å": {"Cu": 0.054, "In": 0.041, "Al": 0.051, "S": 0.05}, "rms_displacement_by_axis_at_298_K_Å": {"Cu": {"c": 0.129, "perpendicular to c": 0.125}, "In": {"c": 0.104, "perpendicular to c": 0.097}, "Al": {"c": 0.091, "perpendicular to c": 0.09}, "S": {"c": 0.091, "perpendicular to c": 0.095}}}, "structure": {"cell": {"a": 5.416, "c": 10.739}, "sites": [["Cu", "4d", 0, 0.5, 0.25], ["In", "2a", 0, 0, 0], ["Al", "2b", 0, 0, 0.5], ["S", "8i", 0.2325, 0.2325, 0.3689]], "relaxed_in": "r²SCAN", "starting_structure": "a calculated one from the Alexandria database"}, "ground_state": {"method": "r²SCAN", "program": "dft", "energy_above_hull_meV_per_atom": 4, "magnetic_order": "none"}, "notes_on_the_results": {"notes": ["The zone's boundary is listed only where a wave doubles the cell. The softest mode there has 78% of its kinetic energy on Cu and 22% on S, and moves the atoms mostly perpendicular to c. Cu moves furthest."]}, "run_times": {"this_property": ["r²SCAN single point (8 atoms, 8×8×8 k-mesh): 22 s on 4 vCPUs (AMD EPYC).", "r²SCAN single point, 34 runs: from 12 s (8 atoms, 8×8×8 k-mesh) to 37 s (16 atoms, 256 k-points) on 16 vCPUs (AMD EPYC), summing to 14 min.", "r²SCAN DFPT permittivity and Born charges with their ground state (8 atoms, 147 k-points, 9×9×9 k-mesh for the density and further k-points of its own for the field's response): 41 s on 16 vCPUs (AMD EPYC).", "phonopy, phonon spectrum and thermal properties from given force constants (8 atoms): 2 s on 4 vCPUs (AMD EPYC).", "phonopy, phonon density of states from given force constants (8 atoms): 2 s on 4 vCPUs (AMD EPYC).", "phonopy, phonon dispersion from given force constants (8 atoms): 1 s on 4 vCPUs (AMD EPYC).", "Together these used 3.9 vCPU-hours."]}}